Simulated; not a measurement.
{"formula": "ZrSiO4", "space_group": "I4_1/amd", "property": "the electronic and static permittivities, Born charges and optical vibrations at Γ", "method": {"name": "the dielectric response, starting from the crystal as relaxed in HSEsol", "program": "our DFT code", "run_in": "HSEsol", "as_run": ["Our DFT code calculated the response to a field and the vibrations at Γ by perturbation theory in HSEsol, for the relaxed crystal."], "by_quantity": ["birefringence: HSEsol, of the electrons alone, at long wavelengths; in size", "refractive index: HSEsol, of the electrons alone, at long wavelengths"], "in_general": "Perturbation theory gives the electronic permittivity and, except in most magnets, the Born charges. Where it can't take the ground state's functional, another stands in. Harmonic vibrations give the ions' part. Against measurements, r²SCAN's electronic permittivity was typically 5% off (HSE06's 2%), at worst 31% high or 66% low, and the top frequency 3%. Across 120 crystals, r²SCAN's static permittivity was typically 4% off below 20, and 21% above. Our DFT code gives the electrons' response and force constants. A repeat uses VASP. Our own scripts take slopes where runs give only forces or Berry phases, impose symmetry and sum rules, find the modes, and apply Gonze and Lee's formulas."}, "notes": ["Our DFT code calculated the response to a field and the vibrations at Γ by perturbation theory in HSEsol, for the relaxed crystal."], "values": {"electronic_permittivity": 3.7, "static_permittivity": 11.6, "refractive_index": 1.925, "birefringence": 0.053, "lowest_optical_vibration_at_Γ_in_cm⁻¹": 139, "highest_vibration_at_Γ_without_the_longitudinal_shift_in_cm⁻¹": 1036, "highest_vibration_at_Γ_with_the_longitudinal_shift_in_cm⁻¹": 1126}, "structure": {"origin_choice": 2, "cell": {"a": 6.573, "c": 5.939}, "sites": [["Zr", "4a", 0, 0.75, 0.125], ["Si", "4b", 0, 0.25, 0.375], ["O", "16h", 0, 0.0658, 0.1947]], "relaxed_in": "HSEsol", "starting_structure": "a measured one from the Crystallography Open Database"}, "notes_on_the_results": {"notes": ["Electronic permittivity ε∞, with the ions held: 3.64 in the plane of a and b and 3.84 along c, with a mean of 3.70. Well below the gap and above the vibrations, the mean gives a refractive index of 1.925, and the birefringence is 0.053, with the higher index for a field along c.", "Born charges in e, as means over directions: Zr +5.11, Si +3.58 (principal values +3.21, +3.21 and +4.33), O −2.17 (principal values −3.18, −2.19 and −1.16).", "Static permittivity, with the ions free and the cell held: 11.7 in the plane of a and b and 11.3 along c, with a mean of 11.6. Of the 7.86 that the ions add to the mean, 3.94 comes from the vibration at 282 cm⁻¹ (kinetic energy 47% O and 46% Zr), 2.08 from that at 339 cm⁻¹ (55% O and 43% Zr) and 0.82 from that at 888 cm⁻¹ (63% O and 37% Si). The polar vibrations' mean frequency, weighted by what each adds and taken over inverse squares, is 327 cm⁻¹.", "Optical vibrations at Γ, without the longitudinal shift, run from 139 to 1036 cm⁻¹, and number 33. The lowest one's kinetic energy is 100% O, and the highest one's 64% O and 36% Si. With the field that a long polar wave brings, the highest frequency in any direction is 1126 cm⁻¹, and that vibration's kinetic energy is 53% O and 46% Si."]}, "run_times": {"this_calculation": ["Our DFT code, HSEsol DFPT Γ-point phonons with their ground state (12 atoms, 4×4×4 k-mesh): 7.0 min on 16 vCPUs (AMD EPYC).", "Our DFT code, HSEsol single point (12 atoms, 3×3×3 k-mesh): 13 s on 16 vCPUs (AMD EPYC).", "Our DFT code, HSEsol DFPT permittivity and Born charges with their ground state (12 atoms, 3×3×3 k-mesh, 4×4×4 k-mesh for the field's response in a reduced basis, 3×3×3 k-mesh for the exact exchange in that response): 9.2 min on 16 vCPUs (AMD EPYC).", "Together these used 4.4 vCPU-hours."]}}